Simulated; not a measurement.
{"formula": "ZrNbRu2", "space_group": "P4/mmm", "property": "optical response and colour of a metal", "method": {"name": "r²SCAN", "program": "dft", "known_error": "In our tests on 21 metals, its reflectance near 633 nm missed the measured one by 4 percentage points in the median, but by 19 to 28 in copper, TiN and AuAl₂, and in an earlier test by 38 in VN."}, "notes": ["The spectrum is that of independent particles, without local fields or spin–orbit coupling. The free electrons' damping isn't calculated, but taken as 0.1 eV. The transitions between bands are smeared by 0.1 eV, and their lifetimes, which would smooth peaks and dips, are left out.", "A reflectance is a flat surface's at normal incidence, and the colour is that of its mirror reflection in daylight. They and ε are means over polarisations. The film is free-standing and has that mean ε, and the sunlight is AM1.5G. The sphere is far smaller than the wavelength, and a value for a range is a mean over photon energy. The dip is the lowest clear local minimum from 390 to 750 nm, and its place is only rough.", "These are the figures of the magnetic order that is given, and can change much with that order. The plasma energy and colour can be far off if the moments are false.", "The lowest plasmon is taken as the first energy at which ε₁ rises through zero with an ε₂ under 2, or under 5 if that zero is sharp. The strongest peak of energy loss can lie far higher. Over 8 eV ε₁ often grazes zero, so the plasmon can be many eV wide, and another zero could have counted. Its energy hasn't been tested against measurement."], "caution": "The crystal's structure or ground state is in some doubt; see the notes after the results.", "structure": {"cell": {"a": 3.188, "c": 6.501}, "sites": [["Zr", "1a", 0, 0, 0], ["Nb", "1b", 0, 0, 0.5], ["Ru", "2h", 0.5, 0.5, 0.2591]], "relaxed_in": "r²SCAN", "starting_structure": "a calculated one from the Alexandria database"}, "values": {"unscreened_plasma_energy_of_free_electrons_eV": 4.93, "least_unscreened_plasma_energy_over_polarisations_eV": 4.69, "polarisation_of_plasmon_and_onset": "none, as they are those of the mean ε", "lowest_plasmon_eV": 11.42, "interband_onset_eV": null, "reflectance_percent": {"450 nm": 56, "550 nm": 54, "633 nm": 52, "650 nm": 51}, "permittivity_at_633_nm": {"ε1": 14, "ε2": 24}, "dip_in_reflectance": {"wavelength_nm": 740, "reflectance_percent": 49}, "interband_ε2": {"0.5 eV": 75, "0.75 eV": 48, "1 eV": 28, "1.25 eV": 22, "1.5 eV": 19, "2 eV": 24, "3 eV": 28, "5 eV": 16}, "colour_CIELAB": {"L*": 78, "a*": -1, "b*": -2, "C*": 2}, "sunlight_absorbed_by_an_opaque_piece_percent": 42, "daylight_through_a_10_nm_film_percent": 16, "width_of_hyperbolic_range_eV": 0.0, "absorption_of_a_small_sphere_in_water_um2_per_um3": {"400 to 700 nm": 7.8, "700 to 1350 nm": 5.4}, "mean_interband_ε2_from_800_to_2500_nm": 35}, "ground_state": {"method": "r²SCAN", "program": "dft", "energy_above_hull_meV_per_atom": 56, "magnetic_order": "ferromagnetic", "kind_of_order_is_decided_in_this_method": false}, "notes_on_the_results": {"notes": ["The free electrons' plasma energy is 4.93 eV (5.1 across c and 4.7 along c). The mean ε₁ first rises through zero at 1.32 eV, but with an ε₂ of 22 that is too damped to count as a plasmon. The lowest zero that is sharp, or has little loss, is the plasmon at 11.42 eV.", "Up to 8 eV, the mean ε₂ of the transitions between bands has a local peak of 30 at 2.9 eV. It is already over 1 at 0.3 eV, the lowest energy that is looked at, so no onset is given. A clear window, in which it stays under 1 just above the plasmon, is looked for only where the plasmon lies under 5 eV.", "At 633 nm, depending on the polarisation, it reflects 53% across c and 50% along c, a contrast of 3 points.", "Between 0.5 and 5 eV, a small sphere of it in water absorbs with its most prominent peak at 1.43 eV, where its cross-section for each volume is 6.6 μm² per μm³ and ε is 2.4 + 20i for the polarisation that absorbs most. By 5 eV that cross-section has risen further, to 33. The sphere's plasmon needs ε₁ near −3.5 and a small ε₂.", "From 3.61 eV to 3.83 eV, ε₁ is negative for one polarisation and positive for another, and that is the widest of several such stretches. But to count as hyperbolic it has to be larger in size than ε₂ in both, and no such range is 0.05 eV wide. Within that stretch it comes nearest at 3.66 eV, where ε is −0.82 + 22i across c and 0.80 + 22i along c.", "The remaining notes are on the crystal's structure and ground state.", "The magnetic order is undecided, since the lowest states are too close to rank with confidence. DFT often gives a metal weak moments that the real one lacks, so this one's may not be real."]}, "run_times": {"this_property": ["r²SCAN single point with independent-particle optics (4 atoms, 3,240 k-points, 1,620-point k-mesh for the optics, 72 bands, k·p interpolation between the k-points, spin-polarised): 63 s on 4 vCPUs (AMD EPYC)."]}}